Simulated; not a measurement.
{"formula": "La2Ru2Al", "space_group": "Immm", "property": "relaxed structure and formation energy", "method": {"name": "r²SCAN", "program": "dft", "known_error": "On alloys and other crystals with few anions or none in our tests, it missed measured formation enthalpies by 0.05 eV per atom and volumes by 1.5% on average. Its competing phases and elements may have used any of our builds. Put on one zero, their energies agreed within 0.13 meV per atom in nine of ten, but about one magnetic run in fifty ended in another state."}, "notes": ["A learned potential took the relaxation's first steps, and DFT finished it. No distortion of lower symmetry was looked for, except any that an order of spins or orbitals brings, so the crystal may be unstable against one.", "The hull is built from a list of measured and predicted phases of these elements, in the same method. Most of those were relaxed by a learned potential and then loosely by DFT, which in a few left the potential's cell as it was.", "In our tests the cohesive energies of 22 transition metals missed by 0.4 eV per atom on average, and a compound carries its elements' errors in proportion.", "The states at the Fermi level are averaged over about 0.1 eV.", "The formation energy is relative to double hcp La, hcp Ru and fcc Al."], "values": {"formation_energy_eV_per_atom": -0.4, "energy_above_hull_meV_per_atom": 76, "cohesive_energy_eV_per_atom": 5.21, "band_gap_eV": 0.0, "states_at_fermi_level_per_eV_per_atom": 0.55, "unenhanced_sommerfeld_coefficient_mJ_per_K2_per_mol_of_atoms": 1.29, "density_g_per_cm3": 7.67, "volume_Å3_per_atom": 21.94, "magnetic_order": "none", "dimensions_of_bonding": 3, "is_polar": false, "nearest_neighbours_Å": {"Ru–Al": 2.53, "La–Ru": 3.06}, "neighbours": {"La": "6 Ru (4 at 3.06 and 2 at 3.12 Å), 4 Al (2 at 3.37 and 2 at 3.54 Å) and 7 La (1 at 3.51, 4 at 3.79 and 2 at 4.00 Å)", "Ru": "2 Al at 2.53 Å (104° apart), 2 Ru at 3.04 and 3.11 Å and 6 La (4 at 3.06 and 2 at 3.12 Å)", "Al": "4 Ru at 2.53 Å and 8 La (4 at 3.37 and 4 at 3.54 Å)"}, "shortest_distances_of_other_pairs_Å": {"Al–Al": 4.0}, "lowest_mixture_of_other_formulas": [{"formula": "La2Ru", "space_group": "Pnma", "share_of_atoms": 0.6, "formation_energy_eV_per_atom": -0.319, "structure_is_from": "OQMD"}, {"formula": "RuAl", "space_group": "Pm-3m", "share_of_atoms": 0.4, "formation_energy_eV_per_atom": -0.712, "structure_is_from": "the Materials Project"}], "energy_above_that_mixture_meV_per_atom": 76}, "structure": {"cell": {"a": 4, "b": 6.147, "c": 8.923}, "sites": [["La", "4i", 0, 0, 0.3034], ["Ru", "4g", 0, 0.2527, 0], ["Al", "2b", 0, 0.5, 0.5]], "relaxed_in": "r²SCAN", "before_relaxation": {"source": "a calculated one from the Alexandria database", "space_group": "Immm", "cell": {"a": 4.052, "b": 6.134, "c": 8.88}, "sites": [["La", "4i", 0, 0, 0.3011], ["Ru", "4g", 0, 0.2547, 0], ["Al", "2b", 0, 0.5, 0.5]]}}, "notes_on_the_results": {"notes": ["Another structure of this formula, one built by analogy with a form of Ce₂Ru₂Al, in space group Cmce, lies 46 meV per atom below the crystal. That structure has a formation energy of −0.447 eV per atom and 22.2 Å³ per atom, and is listed with 10 atoms in its primitive cell. On its own mesh of k-points, that structure's gap is zero in r²SCAN.", "No lower state came from starting with parallel or opposed spins."]}, "run_times": {"relaxation_and_ground_state": ["The learned potential PET-MAD, first guess at the structure, which DFT may not use (5 atoms): 11 s on 4 vCPUs (AMD EPYC).", "r²SCAN single point, 9 runs: from 5 s (5 atoms, 96 k-points, spin-polarised) to 10 s (10 atoms, 144 k-points, spin-polarised, light settings) on 4 vCPUs (AMD EPYC), summing to 66 s.", "r²SCAN single point, 2 runs (10 atoms, 144 k-points, spin-polarised, light settings): 6 to 8 s each on 16 vCPUs (Intel Xeon).", "r²SCAN relaxation (5 atoms, 360 k-points, 5 steps): 7 s on 4 vCPUs (AMD EPYC).", "r²SCAN single point with band energies (5 atoms, 576 k-points, bands at 323 k-points): 14 s on 4 vCPUs (AMD EPYC).", "Together these used 10 vCPU-minutes."]}}